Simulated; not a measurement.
{"formula": "Ca3Pd8Ag", "space_group": "R3m", "property": "electric field gradients and quadrupole couplings", "method": {"name": "r²SCAN", "program": "our DFT code", "known_error": "In our tests on 74 crystals, 83 quadrupole couplings of various elements lay typically 10% from the measured ones, and within 25% four times in five, though small ones can be far off."}, "notes": ["The gradients are for atoms at rest. Vzz is the tensor's principal value of largest size. A coupling is the size of eQVzz/h, for the isotope's tabulated quadrupole moment Q (Stone, IAEA, INDC(NDS)-0833, 2021). A site's number counts its element's sites in the structure's order."], "caution": "Some of these results are doubtful; see the notes after them.", "structure": {"cell": {"a": 5.366, "c": 26.297}, "sites": [["Ca", "3a", 0, 0, 0], ["Ca", "3a", 0, 0, 0.1293], ["Ca", "3a", 0, 0, 0.5131], ["Pd", "3a", 0, 0, 0.3175], ["Pd", "3a", 0, 0, 0.8176], ["Pd", "9b", 0.1669, 0.8331, 0.4005], ["Pd", "9b", 0.1669, 0.8331, 0.9014], ["Ag", "3a", 0, 0, 0.6343]], "relaxed_in": "r²SCAN", "starting_structure": "a calculated one from the Open Quantum Materials Database"}, "values": {"sites": {"Ca1": {"Vzz_1e21_V_per_m2": 0.8, "asymmetry": 0.0, "Vzz_axis": "along c", "isotope": "43Ca", "quadrupole_coupling_size_MHz": 0.788, "highest_NQR_line_MHz": 0.169}, "Ca2": {"Vzz_1e21_V_per_m2": 0.19, "asymmetry": 0.0, "Vzz_axis": "along c (towards a neighbouring Ca)", "isotope": "43Ca", "quadrupole_coupling_size_MHz": 0.186, "highest_NQR_line_MHz": 0.04}, "Ca3": {"Vzz_1e21_V_per_m2": 0.1, "asymmetry": 0.0, "Vzz_axis": "along c (towards a neighbouring Ag)", "isotope": "43Ca", "quadrupole_coupling_size_MHz": 0.094, "highest_NQR_line_MHz": 0.02}, "Pd1": {"Vzz_1e21_V_per_m2": -4.51, "asymmetry": 0.0, "isotope": "105Pd", "quadrupole_coupling_size_MHz": 72.0, "highest_NQR_line_MHz": 21.6}, "Pd2": {"Vzz_1e21_V_per_m2": -9.34, "asymmetry": 0.0, "isotope": "105Pd", "quadrupole_coupling_size_MHz": 149, "highest_NQR_line_MHz": 44.7}, "Pd3": {"Vzz_1e21_V_per_m2": -7.5, "asymmetry": 0.59, "isotope": "105Pd", "quadrupole_coupling_size_MHz": 120, "highest_NQR_line_MHz": 33.9}, "Pd4": {"Vzz_1e21_V_per_m2": -7.93, "asymmetry": 0.43, "isotope": "105Pd", "quadrupole_coupling_size_MHz": 126, "highest_NQR_line_MHz": 36.7}, "Ag": {"Vzz_1e21_V_per_m2": -0.93, "asymmetry": 0.0}}}, "ground_state": {"method": "r²SCAN", "program": "our DFT code", "energy_above_hull_meV_per_atom": 0, "magnetic_order": "none"}, "notes_on_the_results": {"notes": ["The gradient at Pd1, Pd2, Pd3 and Pd4 is what is left of large parts that cancel. In our repeats of gradients over 0.3 × 10²¹ V/m² that passed our other checks, our DFT code's and VASP's sizes differed by over a quarter at 3 of 36 sites of Pd and 12 of 55 of Pt.", "At Pd1, Pd2, Pd3, Pd4 and Ag, a coarser mesh of k-points may change the gradient by up to a quarter, or by 0.04 × 10²¹ V/m² where it is small."]}, "run_times": {"this_property": ["Our DFT code, r²SCAN single point with electric field gradients (12 atoms, 864 k-points): 24 s on 16 vCPUs (AMD EPYC).", "Our DFT code, r²SCAN single point with electric field gradients (12 atoms, 500 k-points): 45 s on 4 vCPUs (AMD EPYC).", "Together these used 9.4 vCPU-minutes."]}}